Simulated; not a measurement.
{"formula": "Ce4O4S3", "space_group": "Pbam", "property": "relaxed structure and formation energy", "method": {"name": "r²SCAN", "program": "dft", "known_error": "On oxides and halides in our tests, it missed measured formation enthalpies by 0.07 eV per atom and volumes by 1% on average."}, "notes": ["A learned potential took the relaxation's first steps, and DFT finished it. No distortion of lower symmetry was looked for, except any that an order of spins or orbitals brings, so the crystal may be unstable against one.", "The hull is built from a list of measured and predicted phases of these elements, in the same method. Most of those were relaxed by a learned potential and then loosely by DFT, which in a few left the potential's cell as it was.", "The states at the Fermi level are averaged over about 0.1 eV.", "A label such as Ce1 counts that element's sites, in the structure's order.", "The formation energy is relative to fcc Ce, O₂ molecules and orthorhombic S₈.", "r²SCAN leaves the 4f electron of trivalent Ce at the Fermi level, which can make an insulator a metal. A partly filled 4f shell has several states in r²SCAN, and a calculation can end in one that is up to 0.1 eV per atom above the lowest.", "Without a U, r²SCAN can turn an insulating oxide or halide with moments into a metal.", "r²SCAN can give a metal moments that are too large, or that the real one lacks, and can choose the wrong order.", "The moment on Ce is the spin alone, without the orbital moment, which opposes the spin and is usually larger."], "caution": "Some of these results are doubtful; see the notes after them.", "structure": {"cell": {"a": 6.852, "b": 14.755, "c": 3.953}, "sites": [["Ce", "4g", 0.2084, 0.3418, 0], ["Ce", "4h", 0.2171, 0.5773, 0.5], ["O", "4g", 0.1188, 0.6221, 0], ["O", "4h", 0.1397, 0.4289, 0.5], ["S", "2a", 0, 0, 0], ["S", "4h", 0.0058, 0.2201, 0.5]], "relaxed_in": "r²SCAN", "before_relaxation": {"source": "a measured one from the Crystallography Open Database", "space_group": "Pbam", "cell": {"a": 6.851, "b": 14.529, "c": 3.958}, "sites": [["Ce", "4g", 0.2184, 0.3382, 0], ["Ce", "4h", 0.2123, 0.5776, 0.5], ["O", "4g", 0.128, 0.624, 0], ["O", "4h", 0.137, 0.4306, 0.5], ["S", "2a", 0, 0, 0], ["S", "4h", 0.0124, 0.2189, 0.5]]}}, "values": {"formation_energy_eV_per_atom": -3.189, "energy_above_hull_meV_per_atom": 0, "cohesive_energy_eV_per_atom": 6.47, "band_gap_eV": 0.0, "states_at_fermi_level_per_eV_per_atom": 1.19, "unenhanced_sommerfeld_coefficient_mJ_per_K2_per_mol_of_atoms": 2.79, "density_g_per_cm3": 5.99, "volume_Å3_per_atom": 18.17, "magnetic_order": "ferrimagnetic", "kind_of_order_is_decided_in_this_method": false, "net_moment_μB_per_formula_unit": 0.46, "dimensions_of_bonding": 3, "is_polar": false, "nearest_neighbours_Å": {"Ce–O": 2.19, "Ce–S": 2.84}, "neighbours": {"Ce1": "3 O (1 at 2.30 and 2 at 2.40 Å) and 5 S (2 at 2.98, 2 at 3.01 and 1 at 3.07 Å)", "Ce2": "4 O (2 at 2.19, 1 at 2.25 and 1 at 2.45 Å) and 3 S (1 at 2.84 and 2 at 2.99 Å) [1 more S at 3.36 Å]", "O1": "3 Ce (2 at 2.19 and 1 at 2.30 Å)", "O2": "4 Ce (1 at 2.25, 2 at 2.40 and 1 at 2.45 Å)", "S1": "6 Ce (4 at 2.99 and 2 at 3.07 Å)", "S2": "5 Ce (1 at 2.84, 2 at 2.98 and 2 at 3.01 Å)"}, "shortest_distances_of_other_pairs_Å": {"Ce–Ce": 3.72}, "lowest_mixture_of_other_formulas": [{"formula": "Ce3O3S2", "space_group": "Pnma", "share_of_atoms": 0.727, "formation_energy_eV_per_atom": -3.267, "structure_is_from": "the Materials Project"}, {"formula": "CeOS", "space_group": "P4/nmm", "share_of_atoms": 0.273, "formation_energy_eV_per_atom": -2.938, "structure_is_by_analogy": true}], "energy_above_that_mixture_meV_per_atom": -12}, "measured": ["Measured at an unlisted temperature: a = 6.851 Å, b = 14.529 Å and c = 3.958 Å (Dugué et al., Acta Crystallographica B 34, 3564, 1978; COD 2106910). The relaxed volume is 1.4% larger. In the measured cell, the relaxed fractional coordinates put every atom within 0.09 Å of its measured place. One Ce atom's 3 nearest O in the measured crystal lie at a mean of 2.45 Å, and in the relaxed one the same atoms lie at a mean of 2.37 Å. Either the calculation or the measurement may be at fault, since published coordinates are often much less sure than the cell.", "Measured: volume 17.91 Å³/atom (diffraction)."], "notes_on_the_results": {"notes": ["Through its 3 O and 5 S, Ce1 shares faces with 2 Ce, edges with 8 Ce, and corners with 7 Ce. Through its 4 O and 3 S, Ce2 shares edges with 10 Ce, and corners with 4 Ce.", "Learned potentials relaxed some other structures of this formula and put them higher, and DFT didn't calculate them. The nearest is in space group Amm2, and is estimated to lie about 100 meV per atom higher.", "The relaxed crystal is itself among the listed phases, one from the Materials Project, and the Materials Project or the COD lists a sample in its space group.", "The magnetic order is undecided, since the lowest states are too close to rank with confidence."]}, "run_times": {"relaxation_and_ground_state": ["r²SCAN single point (22 atoms, 24 k-points, spin-polarised): 27 min on 4 vCPUs (AMD EPYC).", "r²SCAN single point, 19 runs: from 33 s (22 atoms, 112 k-points, light settings) to 48 min (22 atoms, 288 k-points, spin-polarised) on 16 vCPUs (AMD EPYC), summing to 3.3 h.", "r²SCAN single point, 3 runs (spin-polarised): from 13 min (22 atoms, 288 k-points) to 4.7 h (88 atoms, 72 k-points) on 32 vCPUs, summing to 5.5 h.", "r²SCAN relaxation, with its SCF unconverged, 5 runs (spin-polarised): from 2.6 min (22 atoms, 96 k-points) to 19 min (88 atoms, 36 k-points) on 16 vCPUs (AMD EPYC), summing to 42 min.", "r²SCAN relaxation (22 atoms, 96 k-points, spin-polarised, 8 steps): 37 min on 16 vCPUs (AMD EPYC).", "r²SCAN relaxation, 4 runs (spin-polarised): from 13 min (22 atoms, 240 k-points, 2 steps) to 4.3 h (88 atoms, 36 k-points, 7 steps) on 32 vCPUs, summing to 6.7 h.", "r²SCAN single point, with its SCF unconverged (88 atoms, 72 k-points, spin-polarised): 18 min on 32 vCPUs (AMD EPYC).", "r²SCAN single point, with its SCF unconverged, 2 runs (22 atoms, 288 k-points, spin-polarised): 6.6 to 7.6 min each on 16 vCPUs (AMD EPYC).", "r²SCAN single point with band energies, 2 runs (22 atoms, 288 k-points, spin-polarised): 39 min (bands at 11 k-points) and 41 min (bands at 134 k-points) on 16 vCPUs (AMD EPYC).", "Together these used 502 vCPU-hours."]}}